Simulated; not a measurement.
{"step": "CCHCHC* → 2 CHC*", "face": "TiN(100)", "about": "Part of a network of reactions for the thermal atomic layer deposition of TiN on itself. The slab was cut from the crystal at rev-vdW-DF2's lattice (a = 4.230 Å), and is 6.4 Å thick, with its lowest 50% of atoms held and N and Ti outermost. In rev-vdW-DF2 it had the lowest surface energy of 6 endings with the film's own formula, of 6 low-index faces that aren't polar, each in its smallest cell. In rev-vdW-DF2's tests of this slab with Cl, CO and an adatom, a finer k-mesh than the energies' moved an energy of adsorption by up to 0.03 eV (1.4%), a wider cell (where the site was the same) by 0.010 eV (0.5%), and more held layers by 0.12 eV (6.2%), where the percentages are of those energies' mean size. Its low work function can bring the program's warning of density in the vacuum, but 7.5 Å more vacuum moved the energies of NH₃, NH₂ and Br by under 0.001 eV (0.1% of their binding). Vibrations are taken on a rigid slab, so by the reduced mass the stretch of a bond to one of its N, other than H's, can be a quarter or more too low.", "method": "Plane-wave PAW DFT in our DFT code. rev-vdW-DF2 made the structures and vibrations, from starts that learned potentials proposed, and r²SCAN+rVV10, optB88-vdW and RPBE are single points on those structures. optB88-vdW is close kin to rev-vdW-DF2, so their agreement shows little, and RPBE has no dispersion, so it binds large fragments too weakly. A star marks what is adsorbed. Each fragment is alone in its cell on a clean face, where a film that grows is crowded and rough. Energies are electronic, with no zero-point energy unless they say so. The slab is Ti48N48, with its lowest 48 atoms held, in a cell of 1.07 nm² by 25 Å, with a dipole correction. Its k-mesh is 2×2 shifted for structures and 3×3 for energies, which are extrapolated from a Gaussian smearing of 0.2 eV. Each energy had a search for lower electronic states. rev-vdW-DF2's also tested for a magnet, and the other methods have spin only where it found one. Wavenumbers are with the slab held still, so by the reduced mass the stretch of a bond to one of its atoms is too low, by up to about half where that atom is much the lighter. Reactants and products are each at their lowest found, and apart, from runs that aren't among those timed here. Atoms count as bonded within 1.22 times the sum of their covalent radii plus 0.1 Å, and hollows of different stacking aren't told apart.", "search": "The learned potential PET-MAD began 18 scans and 40 guesses with the bonds half made, and refined the lowest, which it also tried at 24 other places. Another learned potential climbed from 32 copies of the lowest tops. DFT tried 3 of the lowest paths, and a lower one may exist. Moves between sites and conformers are taken to be faster than the step. One calculator jumped between all these structures, which is the likely cause of any warning on its trajectory's energy.", "known_errors": ["Against 15 barriers of small molecules on Ru, Rh, Ir and NiAl, derived from measurements (three are those of functionals that match molecular beams, one of them RPBE), the mean absolute error was 0.41 eV (46% of the mean size) in rev-vdW-DF2, 0.50 (55%) in r²SCAN+rVV10, 0.35 (39%) in optB88-vdW and 0.16 (18%) in RPBE. On average rev-vdW-DF2 put the 7 from the gas 0.56 eV (77%) too low, the 5 splittings on the surface 0.29 eV (31%) too low and the 3 recombinations 0.28 eV (22%) too high. In rev-vdW-DF2, 29 differences between them of over 0.2 eV (0.87 on average) were 58% off, and 86% had the right sign. So rev-vdW-DF2 missed our pass mark (0.2 eV and 25%, with differences under 50% off and 85% right in sign). RPBE met it. Trends between faces are barely tested. No measured case had a halogen, a precursor or a large ligand, or was on Mo or a silicide.", "A random 162 steps were searched again on PET-MAD alone, about three times as hard and from another seed. In rev-vdW-DF2 its top was over 0.1 eV lower (about 14% of a typical barrier) in 24, and that much higher in 11. Only 10 of the lower ones were converged saddles that lead to the products, and those were at most 0.5 eV lower.", "As a test of the program alone, VASP made r²SCAN+rVV10 single points on the same structures for 1099 steps of smaller fragments without spin. Its barriers differed from our DFT code's by a mean 0.004 eV (0.6% of their mean size), and by at most 0.03."], "outcome": "The top is a saddle that was converged on DFT's forces, with a negative curvature along its mode. DFT relaxations from its two sides gave the structures before and after it. Those could stop at 0.05 eV/Å, so either may be a shelf and no true minimum.", "top_above_the_reactants_eV": {"rev-vdW-DF2": 2.06, "r²SCAN+rVV10": 1.99, "optB88-vdW": 1.74, "RPBE": 1.45, "range": "0.61 eV, 34% of their mean size (0.32 eV without RPBE)"}, "reaction_energy_eV": {"rev-vdW-DF2": 1.18, "r²SCAN+rVV10": 0.97, "optB88-vdW": 0.82, "RPBE": 0.3, "range": "0.88 eV, 108% of their mean size (0.36 eV without RPBE)", "signs": "agree"}, "rates": {"about": "By transition-state theory, at kT/h over the highest in free energy of the top and the two sides, with no tunnelling, diffusion or count of equivalent paths. Where two fragments meet, a constant is per site, and is to be multiplied by both coverages. The adsorbate's atoms vibrate harmonically on a rigid slab, with imaginary modes and those under 50 cm⁻¹ raised to that, which understates the entropy of what is loosely bound.", "°C": [200, 300, 400], "forward": {"rev-vdW-DF2_zero_point_change_to_the_top_eV": -0.18, "rev-vdW-DF2_prefactor_over_the_top_at_300_°C_per_s": "1.2e+15", "log10_rate_constant_per_s": {"rev-vdW-DF2": [-5.2, -1.5, 1.2], "r²SCAN+rVV10": [-4.4, -0.8, 1.7], "optB88-vdW": [-1.9, 1.3, 3.5], "RPBE": [1.3, 3.9, 5.7], "range": [6.5, 5.4, 4.5], "range_without_RPBE": [3.3, 2.8, 2.3]}}, "backward": {"rev-vdW-DF2_zero_point_change_to_the_top_eV": 0.02, "rev-vdW-DF2_prefactor_over_the_top_at_300_°C_per_s": "4.4e+11", "log10_rate_constant_per_s": {"rev-vdW-DF2": [2.2, 3.8, 4.9], "r²SCAN+rVV10": [0.7, 2.6, 3.9], "optB88-vdW": [1.7, 3.4, 4.6], "RPBE": [-0.8, 1.3, 2.8], "range": [3.0, 2.5, 2.1], "range_without_RPBE": [1.5, 1.2, 1.0]}}}, "in_rev-vdW-DF2": {"apart": {"CCHCHC*": "C to 1 N and 2 Ti (×2); C to 1 Ti (×2)", "CHC*": "C to 1 Ti"}, "along_the_path": {"before": {"eV_against_the_top_on_the_structures_mesh": -0.34, "parting_C2–C4_Å": 1.52, "bonded": "C to 1 Ti (×2)"}, "top": {"eV_against_the_top_on_the_structures_mesh": 0.0, "parting_C2–C4_Å": 1.98, "bonded": "C to 1 Ti (×2)"}, "after": {"eV_against_the_top_on_the_structures_mesh": -0.76, "parting_C2–C4_Å": 4.38, "bonded": "C to 1 Ti (×2)"}}, "at_the_top": {"bonds_to_the_slab_Å": {"C1–Ti(s)": [2.06], "C6–Ti(s)": [2.06]}, "own_bonds_Å": {"C1–C2": 1.27, "C2–H3": 1.08, "C4–H5": 1.08, "C4–C6": 1.27}, "bader_charge_e": -1.11, "bader_charges_e": {"C1": -0.41, "C2": -0.23, "H3": 0.09, "C4": -0.23, "H5": 0.09, "C6": -0.41}, "work_function_eV": {"clean": 3.17, "with_it": 3.71}, "d_band_centre_of_the_bonded_atoms_when_clean_eV": 0.79, "largest_move_of_a_slab_atom_Å": 0.23, "wavenumbers_cm-1": "418i 51 60 120 238 273 355 359 406 450 581 628 895 953 1699 1792 3204 3224", "structure_Å": "C1 0.00 0.00 2.10; C2 -0.14 0.66 3.17; H3 -0.12 0.53 4.24; C4 -0.51 2.61 3.17; H5 -0.52 2.75 4.24; C6 -0.65 3.28 2.10; Ti(s) 0.09 -0.42 0.08; Ti(s) -0.73 3.70 0.08"}}, "run_times": ["a search for a fragment's poses with the learned potential PET-MAD (102 atoms): 687 s on 16 vCPUs (Intel Xeon).", "a search for a step's saddles with the learned potential PET-MAD (102 atoms): 982 s on 16 vCPUs (Intel Xeon).", "rev-vdW-DF2 search for a saddle and its ends in our DFT code, with the learned potential PET-MAD choosing the steps (102 atoms): 655 s on 16 vCPUs (AMD EPYC).", "rev-vdW-DF2 relaxation of a slab in our DFT code (96 atoms): 72 s on 16 vCPUs (Intel Xeon).", "rev-vdW-DF2 single point on a slab in our DFT code, with a search for lower electronic states, 3 runs (96 to 102 atoms): 53 to 351 s each on 16 vCPUs (AMD EPYC, Intel Xeon).", "r²SCAN+rVV10 single point on a slab in our DFT code, with a search for lower electronic states, 2 runs (96 to 102 atoms): 141 to 158 s each on 16 vCPUs (AMD EPYC).", "optB88-vdW single point on a slab in our DFT code, with a search for lower electronic states, 2 runs (96 to 102 atoms): 53 to 124 s each on 16 vCPUs (AMD EPYC, Intel Xeon).", "RPBE single point on a slab in our DFT code, with a search for lower electronic states, 2 runs (96 to 102 atoms): 61 to 125 s each on 16 vCPUs (AMD EPYC, Intel Xeon).", "searches for saddles and their ends with a learned potential, and not DFT (102 atoms): 18 s on one shared H100.", "rev-vdW-DF2 force constants of an adsorbate by finite differences in our DFT code (102 atoms): 608 s on 16 vCPUs (AMD EPYC)."]}